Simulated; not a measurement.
{"formula": "Sc(Se2O6)(SeO3)", "space_group": "Cc", "property": "band gap", "method": {"name": "HSE06, without phonons or spin–orbit coupling", "program": "dft", "known_error": "In our tests HSE06 closed several narrow gaps, of up to 0.3 eV, and an optical one of 0.75 eV. A zero can also be false where the real crystal has a lower symmetry."}, "notes": ["The calculation keeps the crystal's symmetry, so it could miss a gap that needs orbitals or charges to order, or atoms to pair."], "caution": "The crystal's structure or ground state is in some doubt; see the notes after the results.", "values": {"band_gap_eV": 0.0}, "structure": {"cell": {"a": 12.219, "b": 8.946, "c": 7.444, "beta": 107.37}, "sites": [["Sc", "4a", 0, 0.2425, 0], ["Se", "4a", 0.1101, 0.4037, 0.6681], ["Se", "4a", 0.2645, 0.0546, 0.2175], ["Se", "4a", 0.381, 0.3879, 0.8461], ["O", "4a", 0.0195, 0.4569, 0.1297], ["O", "4a", 0.09, 0.2837, 0.5011], ["O", "4a", 0.1175, 0.3233, 0.8692], ["O", "4a", 0.141, 0.1424, 0.1819], ["O", "4a", 0.2423, 0.4907, 0.7144], ["O", "4a", 0.2776, 0.0546, 0.9055], ["O", "4a", 0.3652, 0.1847, 0.2717], ["O", "4a", 0.3912, 0.2951, 0.6596], ["O", "4a", 0.4624, 0.4634, 0.3558]], "relaxed_in": "r²SCAN", "starting_structure": "a calculated one from the Alexandria database"}, "ground_state": {"method": "r²SCAN", "program": "dft", "energy_above_hull_meV_per_atom": 86, "band_gap_eV": 0.0, "magnetic_order": "none"}, "notes_on_the_results": {"notes": ["The bands touch, cross or nearly do, so any gap is under 0.05 eV.", "The band edges aren't followed once the gap has closed, so how far the bands overlap or have crossed is unknown.", "The remaining notes are on the crystal's structure and ground state.", "The ground state's bands, in r²SCAN, touch or overlap only slightly, and that functional can close a real gap."]}, "run_times": {"this_property": ["HSE06 single point with band energies (26 atoms, 48 k-points, bands at 6 k-points): 48 s on 32 vCPUs (AMD EPYC)."]}}